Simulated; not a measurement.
{"film": "amorphous AlN", "guest": "K", "method": "Plane-wave PAW DFT in our DFT code, at Γ, in fixed periodic cells with one added atom of the guest. Many starts were proposed by a learned potential, and r²SCAN found every structure here, with a cutoff of 330 eV, coarse grids and a held total spin. Energies are single points at those structures, with a free spin and the program's search for lower electronic states, in r²SCAN, r²SCAN+rVV10 and PBEsol at 570 eV, and in HSE06 and DD-PBE0 at 510 eV. (The cutoffs are smooth, and the program's warnings quote their upper ends, 10% higher.) Another method may prefer another site, spin or path than r²SCAN's. DD-PBE0 is PBE0 with 1/ε∞ of exact exchange, here 0.23. A full shell with a wide gap was tested for a magnetic state only in r²SCAN. There is no spin–orbit coupling, and no thermal or zero-point term. A cell's highest filled and lowest empty Kohn–Sham levels are given where they lie at the guest, shifted for its images, which can put them outside the gap.", "cells": "The film is modelled by 6 periodic cells, with no surface, which were chosen from 12 for a low energy and a wide gap. First the learned potential PET-MAD-S 1.6 quenched them from the melt at a median rate of about 100 K/ps, with springs to keep hot anions from pairing. r²SCAN, in an earlier build of our DFT code, then aged each by keeping whichever of over 100 local disturbances lowered it, and r²SCAN+rVV10 relaxed it to zero stress. This record uses 3 of them.", "check_against_measurements": "We found no measured energy of solution or charge level to check these against. Ten ions' bonds in silica, two silicate glasses and As₂Se₃ were a mean of 3.7% from those in X-ray absorption, and mostly too long, which missed our mark of 3%. The measured ions have compensating charges nearby, which these lack, and six are in a glass of another composition.", "known_errors": "Cells scatter by a median 0.14 eV, and in 10 trials another seed's first search moved the stablest energy by a mean of 0.15 eV (each about 6% of a typical one), and at worst by 0.65 eV. In cells four times as large, 9 energies at charge +1 moved by a mean of 0.02 eV (about 1%), 16 at +2 by 0.10 eV (2%), and 10 at higher charges by 0.25 eV (5%), and at worst by 0.53 eV. About a tenth of charged sites have a potential that is centred away from the guest, and can be further off. VASP's r²SCAN, at the same structures, differed from 21 energies of solution by a mean of 0.04 eV (1.5%). A search twice as hard found a site over 0.1 eV lower for 16 of 81 charges, and ended that much higher for 3. Real films have rarer and deeper sites, and other defects, than a few small cells do, and their density may differ.", "film_alone": {"atoms_in_a_cell": {"Al": 54, "N": 54}, "density_g_per_cm3": 3.11, "r²SCAN_permittivity_at_Γ_as_a_median_of_three_cells": {"static": 9.71, "optical": 4.26}, "gap_at_Γ_eV": {"r²SCAN": 2.81, "r²SCAN+rVV10": 2.77, "PBEsol": 2.27, "HSE06": 3.54, "DD-PBE0": 4.12}}, "definitions": "An energy of solution is that of moving one atom from its own crystal (bcc K, relaxed in each semilocal method on a dense mesh), or from the vacuum, to the lowest site found in a cell. Any electrons go to or from the middle of that method's gap. A real contact sets another Fermi level, and each eV higher adds the charge × 1 eV, so a negative energy needn't mean that the metal dissolves. A charge is the whole cell's, and needn't be the guest's oxidation state. Its images are corrected by Kumagai and Oba's scheme. Charges from 0 to +1 were tried. A learned potential relaxed over 100 starts in a cell, in its voids and its bonds, and at each charge r²SCAN relaxed the lowest few and some others. The guest replaces no atom, so a slow reaction with the film could end lower. A charge has values only if r²SCAN leaves no loose electron, hole or spin in the film in at least half of the cells, though the film's own bonds may take up or give a pair of electrons. A level under 0 or over the gap lies in a band. Two of the film's atoms count as bonded up to 0.33 Å over their covalent radii's sum, unless both are Si, Ge, B or P and they share two or more N, O or C neighbours. A bond is listed as broken or made only if their distance also changes by over 0.5 Å, and a metal's contacts with metals, Si or Ge aren't listed.", "stablest_charge_at_mid-gap": {"r²SCAN": "+1", "r²SCAN+rVV10": "+1", "PBEsol": "+1", "HSE06": "+1", "DD-PBE0": "+1"}, "its_mean_energy_of_solution_eV": {"from_its_crystal": {"r²SCAN": 1.11, "r²SCAN+rVV10": 0.86, "PBEsol": 0.77}, "from_the_free_atom": {"r²SCAN": 0.26, "r²SCAN+rVV10": -0.06, "PBEsol": -0.16, "HSE06": 0.2, "DD-PBE0": 0.2}}, "references'_moments_μB": {"the_free_atom": 1.0}, "methods_agree_on": {"the_sign_from_its_crystal": true, "the_sign_from_the_free_atom": false}, "by_charge": {"+1": {"mean_from_its_crystal_eV": {"r²SCAN": 1.11, "r²SCAN+rVV10": 0.86, "PBEsol": 0.77}, "mean_from_the_free_atom_eV": {"r²SCAN": 0.26, "r²SCAN+rVV10": -0.06, "PBEsol": -0.16, "HSE06": 0.2, "DD-PBE0": 0.2}, "r²SCAN_lowest_sites": {"cell 1": {"from_its_crystal_eV": 1.81, "charge_correction_in_that_eV": 0.09, "film's_bonds_changed": {"broken": {"Al–N": 5}, "made": {"Al–N": 7}}, "neighbours_Å": "N 2.45, N 2.53, N 2.82, Al 2.84, Al 2.93, N 3.01, N 3.05, Al 3.08", "guest's_Bader_charge_e": 0.75, "cell's_moment_μB": 0, "atoms_within_3.6_Å_of_the_guest_xyz": "N 1.94 -1.22 0.86; N -1.62 -0.66 1.83; N -1.60 2.13 -0.93; Al 0.09 2.75 -0.70; Al -2.08 0.65 -1.96; Al -2.35 -1.74 0.58; N -2.65 -0.89 -1.11; N -0.63 -0.09 -2.99; Al 0.74 -1.37 -2.66; Al 1.68 -0.83 2.55; N 0.80 2.95 0.93; N 1.24 2.30 -2.03; Al 2.49 2.09 1.25; N -1.21 -3.27 0.42; Al 2.72 1.23 -1.89; Al 2.29 -2.73 -0.12; N 1.22 -2.92 -1.69"}, "cell 2": {"from_its_crystal_eV": 0.31, "charge_correction_in_that_eV": 0.17, "film's_bonds_changed": {"broken": {"Al–N": 7}, "made": {"Al–N": 7}}, "neighbours_Å": "N 2.60, N 2.63, Al 2.82, N 2.82, N 2.83, Al 2.92, N 2.93, N 2.93, N 2.96, Al 3.08, N 3.29", "guest's_Bader_charge_e": 0.74, "cell's_moment_μB": 0, "atoms_within_3.6_Å_of_the_guest_xyz": "N 0.96 -2.25 0.87; N -0.50 0.82 -2.45; Al -0.64 -2.70 -0.48; N 0.12 1.95 2.03; N -2.42 1.05 1.03; Al 2.02 1.19 1.74; N 2.90 0.04 0.39; N -2.12 -1.98 0.44; N 1.74 -1.28 -2.02; Al 0.47 2.35 -1.87; Al 0.23 -0.93 -2.91; Al -1.23 2.68 0.88; Al -1.33 0.89 2.72; Al -3.14 -0.43 0.01; Al 0.88 -1.50 2.70; Al 2.83 0.10 -1.52; N -0.87 -0.89 3.05; N -1.05 -2.19 -2.34; N 2.26 1.96 -1.69; Al -2.25 1.55 -2.12; Al 2.94 -1.78 0.74; N -0.54 3.38 -0.76"}, "cell 3": {"from_its_crystal_eV": 1.22, "charge_correction_in_that_eV": 0.26, "film's_bonds_changed": "none", "neighbours_Å": "N 2.50, N 2.57, N 2.67, Al 2.75, Al 2.86, N 2.89, N 2.89, N 2.91, Al 2.96, Al 3.01, N 3.04", "guest's_Bader_charge_e": 0.71, "cell's_moment_μB": 0, "atoms_within_3.6_Å_of_the_guest_xyz": "N -2.05 -1.12 -0.90; N 2.38 0.20 -0.94; N -1.18 -1.22 2.07; Al -0.73 2.63 0.33; Al 1.34 1.30 -2.17; N 1.86 -0.97 1.98; N -0.58 1.92 2.09; N 0.76 2.66 -0.91; Al -1.84 -2.21 0.64; Al 1.02 1.05 2.57; Al -0.89 -0.85 -2.75; Al 0.39 -2.22 2.02; N -2.19 1.96 -0.77; Al 2.94 0.17 0.80; Al 2.22 -1.62 -1.43; Al -1.86 0.44 2.53; N -0.27 0.88 -3.13; Al -3.22 0.43 -0.47; N 2.31 1.80 1.53; N 0.69 -1.91 -2.79; N -0.30 -3.43 0.83"}}}}, "charges_with_no_value": {"0": "In r²SCAN an electron lies in the film, away from the guest, in most or all of the cells."}, "doubts": ["Some of these results are doubtful; see the notes after them."], "notes_on_the_results": {"doubts": ["At charge +1 in cell 2, the film ends 0.13 eV lower in r²SCAN once the guest is taken out again, and that gain isn't counted."]}, "run_times": ["the guest's starting places, by geometry alone, 3 runs: 7 to 10 s each on 4 vCPUs (AMD EPYC).", "relaxations with a learned potential, and not DFT, 12 runs (109 atoms): 6 to 17 s each on one shared H100.", "relaxations at each charge, in r²SCAN at the searches' cutoff, in our DFT code, 3 runs (109 atoms): 355 to 506 s each on 8 vCPUs (AMD EPYC).", "single points in r²SCAN, then r²SCAN+rVV10, then PBEsol, with the search for lower states, in our DFT code, 6 runs (108 to 109 atoms): 38 to 71 s each on 8 vCPUs (AMD EPYC).", "single points in HSE06, then DD-PBE0, with the search for lower states, in our DFT code, 6 runs (108 to 109 atoms): 11 to 17 s each on one H200.", "relaxations of the film with the guest taken out, in r²SCAN at the searches' cutoff, in our DFT code, 3 runs (108 atoms): 57 to 173 s each on 4 vCPUs (AMD EPYC, Intel Xeon).", "single points in r²SCAN, with the search for lower states, in our DFT code, 2 runs (108 atoms): 34 to 37 s each on 8 vCPUs (AMD EPYC).", "the free atom in r²SCAN, in our DFT code (1 atoms): 40 s on 8 vCPUs (AMD EPYC).", "the free atom in r²SCAN+rVV10, in our DFT code (1 atoms): 37 s on 8 vCPUs (AMD EPYC).", "the free atom in PBEsol, in our DFT code (1 atoms): 19 s on 8 vCPUs (AMD EPYC).", "the free atom in HSE06, in our DFT code (1 atoms): 25 s on 8 vCPUs (AMD EPYC).", "the free atom in DD-PBE0, in our DFT code (1 atoms): 42 s on 8 vCPUs (AMD EPYC).", "the guest's own crystal, relaxed in r²SCAN, in our DFT code (1 atoms): 12 s on 8 vCPUs (AMD EPYC).", "the guest's own crystal, relaxed in r²SCAN+rVV10, in our DFT code (1 atoms): 15 s on 8 vCPUs (AMD EPYC).", "the guest's own crystal, relaxed in PBEsol, in our DFT code (1 atoms): 11 s on 8 vCPUs (AMD EPYC)."]}